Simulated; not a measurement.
{"formula": "YSF", "space_group": "P4/nmm", "property": "Seebeck coefficient against doping and temperature", "of": {"carriers": "electrons"}, "method": {"name": "Boltzmann equation at a constant relaxation time, on r²SCAN's bands with spin–orbit coupling", "program": "The DFT code and BoltzTraP2 26.3.1"}, "notes": ["BoltzTraP2 interpolated the bands from 126 k-points that symmetry leaves distinct, and misses further points near the edges by about 3 meV.", "Each mass is that of one parabolic band with as many electrons and the same conductivity or Seebeck coefficient.", "The values without an axis are for grains of all orientations side by side.", "While one sign of carrier conducts, the coefficient depends on how the relaxation time changes with energy, and not on its length. The second set of values has scattering in proportion to the density of states, which in doped crystals missed measurements by more, nearly always falling short, and sometimes had the wrong sign.", "The highest power factor is sought among the dopings of 10¹⁷ to 10²¹ per cm³ that give the coefficient the carriers' own sign, and leave the Fermi level within 0.5 eV of the gap.", "Doping only moves the Fermi level in the static crystal's bands, which is crude at 10²¹ per cm³. Phonon drag and polarons are left out, and whether the crystal can be so doped or so heated isn't calculated.", "The remaining notes are on the crystal's structure and ground state.", "The gap in r²SCAN is typically 20 to 30% too narrow, by our tests."], "caution": "Some of these results are doubtful; see the notes after them.", "values": {"net_doping_per_cm3": [1e+18, 1e+19, 1e+20, 1e+21], "seebeck_coefficient_microvolt_per_K": {"300 K": [-393, -203, -63, null], "600 K": [-483, -287, -116, null], "900 K": [-536, -339, -156, null]}, "seebeck_coefficient_with_scattering_by_density_of_states_microvolt_per_K": {"300 K": [-344, -162, -41, null], "600 K": [-435, -242, -82, null], "900 K": [-487, -291, -116, null]}, "seebeck_coefficient_by_axis_microvolt_per_K": {"a": {"300 K": [-393, -203, -63, null], "600 K": [-483, -287, -116, null], "900 K": [-536, -339, -157, null]}, "c": {"300 K": [-393, -203, -63, null], "600 K": [-482, -287, -115, null], "900 K": [-534, -337, -153, null]}}, "conductivity_over_relaxation_time_1e18_per_ohm_m_s": {"300 K": [0.069, 0.68, 6.6, null], "600 K": [0.067, 0.67, 6.5, null], "900 K": [0.066, 0.66, 6.4, null]}, "conductivity_over_relaxation_time_by_axis_1e18_per_ohm_m_s": {"a": {"300 K": [0.088, 0.88, 8.5, null], "600 K": [0.087, 0.87, 8.4, null], "900 K": [0.085, 0.85, 8.3, null]}, "c": {"300 K": [0.029, 0.29, 2.8, null], "600 K": [0.028, 0.28, 2.8, null], "900 K": [0.028, 0.28, 2.7, null]}}, "undoped_seebeck_coefficient_microvolt_per_K": {"900 K": -521}, "undoped_seebeck_coefficient_with_scattering_by_density_of_states_microvolt_per_K": {"900 K": -952}, "undoped_seebeck_coefficient_by_axis_microvolt_per_K": {"a": {"900 K": -494}, "c": {"900 K": -712}}, "undoped_conductivity_over_relaxation_time_1e18_per_ohm_m_s": {"900 K": 0.00016}, "undoped_conductivity_over_relaxation_time_by_axis_1e18_per_ohm_m_s": {"a": {"900 K": 0.00021}, "c": {"900 K": 5.9e-05}}, "undoped_carriers_of_each_sign_per_cm3": {"900 K": 1800000000000000.0}, "fermi_level_above_the_conduction_band_bottom_eV": {"300 K": [-0.05, 0.02, 0.16, null], "600 K": [-0.16, -0.03, 0.15, null], "900 K": [-0.29, -0.1, 0.13, null]}, "conductivity_mass_in_electron_masses": {"300 K": [0.41, 0.41, 0.43, null], "600 K": [0.42, 0.42, 0.43, null], "900 K": [0.43, 0.43, 0.44, null]}, "seebeck_mass_in_electron_masses": {"300 K": [0.46, 0.46, 0.46, null], "600 K": [0.46, 0.46, 0.46, null], "900 K": [0.46, 0.46, 0.47, null]}, "highest_power_factor_over_relaxation_time_1e10_W_per_m_K2_s": {"300 K": 3.2, "600 K": 8.8, "900 K": 16}, "doping_at_that_power_factor_per_cm3": {"300 K": 3e+19, "600 K": 7e+19, "900 K": 1e+20}, "seebeck_coefficient_at_that_power_factor_microvolt_per_K": {"300 K": -134, "600 K": -135, "900 K": -136}, "gap_of_these_bands_eV": 1.73}, "structure": {"origin_choice": 2, "cell": {"a": 3.777, "c": 6.822}, "sites": [["Y", "2c", 0.25, 0.25, 0.227], ["S", "2c", 0.25, 0.25, 0.6457], ["F", "2a", 0.75, 0.25, 0]], "relaxed_in": "r²SCAN", "starting_structure": "a calculated one from the Materials Project"}, "ground_state": {"method": "r²SCAN", "program": "dft", "energy_above_hull_meV_per_atom": 0, "magnetic_order": "none"}, "notes_on_the_results": {"notes": ["The bands have a gap of 1.73 eV, against a gap of 1.77 eV without spin–orbit coupling.", "Within 0.3 eV of their bottom, the conduction bands have minima at Γ (one valley).", "The undoped values hang on the gap, and the coefficient above all on the assumption that electrons and holes have the same relaxation time. At 900 K they hold only for a perfect crystal, since a real one's defects can outnumber so few carriers. At 900 K the coefficient can be tens of μV/K off, since the sums count no state over 18 kT from the Fermi level. At 300 and 600 K the gap is too wide for the sums to give them.", "A null Seebeck coefficient at one doping is where the Fermi level would lie over 0.5 eV beyond the gap, which wasn't calculated.", "The remaining notes are on the crystal's structure and ground state.", "Only estimates put some other structures of this formula higher, so one may still be lower. They rest partly on a stored DFT result in the DFT code's r²SCAN, and partly on a structure that a learned potential relaxed, and DFT didn't."], "on_the_method": {"known_error": "In our only tests with gaps over 1 eV in r²SCAN, on three oxides and TiCoSb, whose gaps reach 2.2 eV, it fell short of all 14 measured coefficients, typically by a third."}}, "run_times": {"this_property": ["r²SCAN+SOC single point with band energies, 2 runs (6 atoms, 100 k-points): 10 s (bands at 38 k-points) and 13 s (bands at 50 k-points) on 4 vCPUs (AMD EPYC).", "r²SCAN+SOC single point with band energies (6 atoms, 100 k-points, bands at 62 k-points): 8 s on 16 vCPUs (AMD EPYC).", "BoltzTraP2, band interpolation and Boltzmann transport (6 atoms, 5 bands, 126 irreducible k-points): 5 s on 4 vCPUs (AMD EPYC).", "BoltzTraP2, band interpolation and search for valleys (6 atoms, 5 bands, 126 irreducible k-points): 3 s on 4 vCPUs (AMD EPYC).", "Together these used 4.2 vCPU-minutes."]}}